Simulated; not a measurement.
{"formula": "NaLi3CoTeO6", "space_group": "C2", "property": "magnetic ground state among collinear orders", "method": {"name": "r²SCAN+U (U = 2.3 eV on Co)", "program": "dft", "known_error": "On oxides and halides with a U in our tests, it told rightly whether a magnet has a net moment or is an antiferromagnet in 158 of 184, missed measured ordered moments by 0.3 μB on average, and gave an order to 10 of 11 that really have none. Its competing phases and elements may have used any of our builds. Put on one zero, their energies agreed within 0.13 meV per atom in nine of ten, but about one magnetic run in fifty ended in another state."}, "notes": ["The moments are spins alone, and a site's is that within a sphere whose radius is about 0.4 of its atom's shortest bond.", "A label such as O1 counts that element's sites, in the structure's order.", "The values with spin–orbit coupling rest on a further run, with no atom moved and the spins started along c. All the others leave it out.", "In our tests on oxides, the gap in r²SCAN with a U missed measured ones by 0.5 eV on average, and was about as often too wide as too narrow."], "caution": "Some of these results are doubtful; see the notes after them.", "values": {"magnetic_order": "antiferromagnetic", "kind_of_order_is_decided_in_this_method": false, "net_moment_μB_per_formula_unit": 0.0, "site_moments_μB": {"Co": [2.6, -2.6], "O1": [0.03, -0.03], "O2": [0.04, -0.04], "O3": [0.04, -0.04]}, "with_spin_orbit": {"sizes_of_spin_moments_μB": {"Co": 2.6}}, "without_it_on_the_same_k_points": {"sizes_of_spin_moments_μB": {"Co": 2.6}}, "list_of_orders": [{"order": "the ground state's order (spins opposed in none of the Co–Co pairs at 5.24 Å, all at 5.26 Å and all at 5.30 Å)", "energy_meV_per_magnetic_atom": -0.3}, {"order": "spins opposed in all of the Co–Co pairs at 5.24 Å, half at 5.26 Å and none at 5.30 Å", "energy_meV_per_magnetic_atom": -0.3}, {"order": "spins opposed in none of the Co–Co pairs at 5.24 Å, all at 5.26 Å and none at 5.30 Å", "energy_meV_per_magnetic_atom": -0.3}, {"order": "spins opposed in all of the Co–Co pairs at 5.24 Å, half at 5.26 Å and all at 5.30 Å", "energy_meV_per_magnetic_atom": -0.3}, {"order": "parallel spins", "energy_meV_per_magnetic_atom": 0}]}, "structure": {"cell": {"a": 5.242, "b": 9.128, "c": 5.305, "beta": 110.19}, "sites": [["Na", "2a", 0, 0, 0], ["Li", "2a", 0, 0.3334, 0], ["Li", "2a", 0, 0.6819, 0], ["Li", "2b", 0, 0.8481, 0.5], ["Co", "2b", 0, 0.5187, 0.5], ["Te", "2b", 0, 0.1854, 0.5], ["O", "4c", 0.2202, 0.3352, 0.7312], ["O", "4c", 0.2325, 0.188, 0.2844], ["O", "4c", 0.2382, 0.035, 0.7178]], "relaxed_in": "r²SCAN+U (U = 2.3 eV on Co)", "starting_structure": "a calculated one from the Open Quantum Materials Database"}, "ground_state": {"method": "r²SCAN+U", "program": "dft", "energy_above_hull_meV_per_atom": 7}, "notes_on_the_results": {"notes": ["By their coarse meshes of k-points, the list's energies can be several meV off.", "The lowest orders that were compared lie within 1 meV per magnetic atom of each other, so in this method the crystal would order only below about 10 K, if at all, unless other pairs of spins couple more strongly.", "The magnetic order is undecided, since the lowest states are too close to rank with confidence. One of them has a net moment of 3.0 μB per formula unit, and the values are for another. Spins are parallel out to 5.24 Å, and opposed in all of the Co–Co pairs at 5.26 Å and in all at 5.30 Å.", "This is the lowest state found from seven collinear starts. The list's distances and energies, per Co, are from rougher runs with fewer k-points, on the structure relaxed from parallel spins. With the full k-points, and relaxed only where that promised a gain, this state lies 0.3 meV per Co below parallel spins. Relaxing this order promised next to no gain, so its structure is the one to which the parallel start relaxed. The gap depends on the order: in r²SCAN+U and on the same k-points, another state, with a net moment of 3.0 μB per formula unit, has a gap that is 0.11 eV narrower. The list leaves out further states, from −0.1 up.", "The electrons with a U may settle in several states, and this is the lowest that a search found in this cell. A run that starts from free atoms' orbitals, with high parallel spins, ends instead in another insulating state. That lies 3 meV per atom above the lowest state that a search of the orbitals finds, with both on a starting guess that a learned potential had relaxed and DFT hadn't."]}}